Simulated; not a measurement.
{"formula": "CaWO4", "space_group": "I4_1/a", "property": "a first look at the phonon spectrum and its stability", "method": {"name": "harmonic phonons in a learned potential, starting from the crystal as relaxed in r²SCAN", "program": "the learned potential PET-MAD", "settings": {"potential": "PET-MAD"}, "run_in": "PET-MAD", "by_quantity": ["standard entropy: PET-MAD, harmonic, on a structure that the potential relaxed and DFT didn't, at 298 K", "heat capacity: PET-MAD, harmonic, at constant volume, on a structure that the potential relaxed and DFT didn't, at 298 K", "highest phonon at Γ without LO–TO splitting: PET-MAD, harmonic, on a structure that the potential relaxed and DFT didn't"], "in_general": "The potential, and not DFT, relaxes the crystal. Force constants come from moving each atom in a supercell. A potential has no electric fields or spins, so the LO–TO splitting is missing. In PET-MAD, 14 of 217 non-magnetic crystals known at room temperature have imaginary modes, and nine in ten of the stable ones' entropies lie within 8% of measured ones (CRC Handbook; Robie and Hemingway, 1995). The potential gives the forces, and no DFT is run. Our own scripts relax the crystal, and find the force constants and frequencies at the calculated wavevectors. phonopy interpolates, and the scripts sum over its modes."}, "notes": ["Harmonic phonons in the learned potential PET-MAD, which learned r²SCAN, from moving each atom in a supercell at least 10 Å across. The potential itself relaxed the crystal, to 13.03 Å³ per atom, and every value here is for that structure, which DFT didn't relax. The potential has no electric fields, so a polar insulator's LO–TO splitting is missing, and the top of its spectrum may be too low.", "Dispersion: every mode's frequency in cm⁻¹ along three lines from Γ, in the reciprocal axes of the conventional cell, up to the wave that doubles the primitive cell. A point with * is interpolated."], "values": {"has_no_imaginary_phonon_by_a_learned_potential": true, "lowest_optical_phonon_at_Γ_(negative_if_imaginary)_by_a_learned_potential_in_cm⁻¹": 87, "highest_phonon_at_Γ_without_the_LO_shift_by_a_learned_potential_in_cm⁻¹": 935, "lowest_phonon_among_the_waves_that_double_the_cell_(negative_if_imaginary)_by_a_learned_potential_in_cm⁻¹": 54, "most_imaginary_phonon_(negative_or_0_if_there_is_none)_by_a_learned_potential_in_cm⁻¹": 0, "top_of_the_phonon_spectrum_by_a_learned_potential_in_cm⁻¹": 942, "mean_phonon_frequency_by_a_learned_potential_in_cm⁻¹": 364, "ratio_of_the_lowest_phonon_gap's_upper_edge_to_its_lower_(1_if_there_is_no_gap)_by_a_learned_potential": 1.12, "zero-point_energy_by_a_learned_potential_in_meV_per_atom": 67.7, "vibrational_entropy_at_298_K_by_a_learned_potential_in_J/(K·mol_of_atoms)": 21.7, "harmonic_heat_capacity_at_298_K_by_a_learned_potential_in_J/(K·mol_of_atoms)": 18.9}, "structure": {"origin_choice": 2, "cell": {"a": 5.241, "c": 11.345}, "sites": [["Ca", "4a", 0, 0.25, 0.125], ["W", "4b", 0, 0.25, 0.625], ["O", "16f", 0.1539, 0.0086, 0.7109]], "relaxed_in": "r²SCAN", "starting_structure": "a measured one from the Crystallography Open Database"}, "notes_on_the_results": {"notes": ["Stability: no mode is imaginary at the wavevectors that were calculated, and the interpolation finds none between them, though it can miss a weak instability to a uniform strain.", "At Γ the optical modes are at 87, 112 (×2), 138 (×2), 171, 187 (×2), 195 (×2), 209, 217, 232, 263, 263 (×2), 294 (×2), 321, 322, 385, 386 (×2), 422, 426, 763, 771 (×2), 777 (×2), 812, 917 and 935 cm⁻¹. The whole spectrum's top is 942 cm⁻¹.", "On the zone's boundary, where a wave doubles the cell, the lowest mode at each point is 54 cm⁻¹ at q = (0, 0, 1), 57 cm⁻¹ at q = (1/2, 0, 1/2) and 77 cm⁻¹ at q = (1/2, 1/2, 0). The softest has 74% of its kinetic energy on W and 18% on O, and moves the atoms mostly perpendicular to c. W moves furthest. Here q is in the reciprocal axes of the conventional cell.", "Branches, with each element's share of their kinetic energy: 6 from 0 to 121 cm⁻¹ (76% W, 19% O); 22 from 135 to 426 cm⁻¹ (71% O, 26% Ca); 6 from 761 to 868 cm⁻¹ (89% O, 11% W); 2 from 917 to 942 cm⁻¹ (99% O). The widest gap between them spans 335 cm⁻¹. The lowest gap runs from 121 to 135 cm⁻¹, and the frequency of its upper edge is 1.12 times that of its lower edge.", "The mean frequency is 364 cm⁻¹. By element it is 199 for Ca, 184 for W and 450 for O. At 298 K the root-mean-square displacement along one axis, averaged over all directions, is 0.088 Å for Ca, 0.080 Å for W and 0.101 Å for O.", "The zero-point energy is 67.7 meV per atom, and the vibrational free energy, with it, is 36 meV per atom at 298 K, −57 at 600 K and −235 at 1000 K. At 298 K the entropy is 21.7 and the heat capacity at constant volume 18.9 J/(K·mol of atoms), which is 76% of 3R. These leave out anharmonicity, thermal expansion and any part of the electrons or spins.", "Along (ζ, 0, 0), ζ = 0: 0 (×3), 87, 112 (×2), 138 (×2), 171, 187 (×2), 195 (×2), 209, 217, 232, 263, 263 (×2), 294 (×2), 321, 322, 385, 386 (×2), 422, 426, 763, 771 (×2), 777 (×2), 812, 917, 935; ζ = 1/2*: 53, 63, 90, 99, 107, 115, 139, 150, 180, 183, 190, 197, 201, 204, 216, 243, 246, 252, 301, 309, 313, 354, 355, 377, 385, 391, 403, 408, 762, 767, 772, 787, 807, 863, 930, 931; ζ = 1: 54 (×2), 80 (×2), 84 (×2), 150 (×2), 174 (×2), 194 (×2), 197 (×2), 213 (×2), 224 (×2), 336 (×2), 337 (×2), 360 (×2), 384 (×2), 418 (×2), 761 (×2), 789 (×2), 847 (×2), 931 (×2).", "Along (ζ, ζ, 0), ζ = 0: as above; ζ = 1/4*: 40, 57, 72, 100, 104, 110, 151, 154, 164, 181, 185, 187, 216, 223, 227, 241, 245, 269, 278, 287, 302, 335, 361, 370, 380, 389, 403, 420, 770, 773, 776, 785, 797, 821, 926, 933; ζ = 1/2: 77 (×2), 94 (×2), 102 (×2), 155 (×2), 182 (×2), 186 (×2), 202 (×2), 221 (×2), 266 (×2), 299 (×2), 332 (×2), 371 (×2), 374 (×2), 401 (×2), 768 (×2), 786 (×2), 827 (×2), 932 (×2).", "Along (0, 0, ζ), ζ = 0: as above; ζ = 1/2*: 31 (×2), 66, 83, 99 (×2), 144 (×2), 169, 179 (×2), 200 (×2), 209, 217, 229 (×2), 244, 289, 321 (×2), 334, 337, 377, 386 (×2), 420, 424, 764 (×2), 785 (×2), 803, 829, 917, 941; ζ = 1: 54 (×2), 80 (×2), 84 (×2), 150 (×2), 174 (×2), 194 (×2), 197 (×2), 213 (×2), 224 (×2), 336 (×2), 337 (×2), 360 (×2), 384 (×2), 418 (×2), 761 (×2), 789 (×2), 847 (×2), 931 (×2)."]}, "run_times": {"this_calculation": ["The learned potential PET-MAD, relaxation, and finite-displacement phonons in a supercell (96 atoms, 72 displacements): 36 s on 4 vCPUs (AMD EPYC).", "phonopy, phonon spectrum and thermal properties from given force constants (12 atoms): 2 s on 4 vCPUs (AMD EPYC).", "phonopy, phonon dispersion from given force constants (12 atoms): 2 s on 4 vCPUs (AMD EPYC).", "Together these used 2.7 vCPU-minutes."]}}